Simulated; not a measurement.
{"formula": "Mg5In6Sn", "space_group": "Immm", "property": "Bader charges", "method": {"name": "r²SCAN, with Bader's analysis of the density", "program": "our DFT code", "known_error": "In our tests on over 100 crystals, our DFT code's and VASP's mean charges of an element differed by 0.01 e in the median, and by about 0.3 e at most, in perchlorates, where our DFT code's match a calculation with all the electrons."}, "notes": ["Sites are numbered by element in the order of the structure's list, and are given only where an element's atoms differ by 0.05 e or more.", "A Bader charge is not an oxidation state: in a salt it's usually smaller, and in an alloy it also counts how the atoms share the space.", "Our own script averages the atoms' charges, and gives any maximum of the density on a bond between two like atoms of a non-metal or metalloid to those atoms.", "Electrons between the atoms, as in an electride, count as an atom's unless the density has a maximum there.", "The values leave out spin–orbit coupling."], "structure": {"cell": {"a": 4.578, "b": 8.974, "c": 13.67}, "sites": [["Mg", "2a", 0, 0, 0], ["Mg", "4i", 0, 0, 0.3415], ["Mg", "4j", 0.5, 0, 0.1728], ["In", "4h", 0, 0.266, 0.5], ["In", "8l", 0, 0.2419, 0.17], ["Sn", "2d", 0.5, 0, 0.5]], "relaxed_in": "r²SCAN", "starting_structure": "a calculated one from the Alexandria database"}, "values": {"mean_charges_e": {"Mg": 1.41, "In": -1.06, "Sn": -0.73}, "charges_of_unlike_sites_e": {"In1": -0.94, "In2": -1.12}, "mean_basin_volumes_Å3": {"Mg": 8.4, "In": 34.4, "Sn": 32.3}}, "ground_state": {"method": "r²SCAN", "program": "our DFT code", "energy_above_hull_meV_per_atom": 51, "magnetic_order": "none"}, "run_times": {"this_property": ["Our DFT code, r²SCAN single point with Bader charges (12 atoms, 324 k-points): 13 s on 16 vCPUs (AMD EPYC)."]}}